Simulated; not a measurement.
{"formula": "Zr2Ni21B6", "space_group": "Fm-3m", "property": "electron–phonon coupling and superconductivity", "method": {"name": "Harmonic phonons and their coupling to the electrons by linear response in r²SCAN, without spin–orbit coupling, and then the isotropic Eliashberg equations, with an assumed μ* of 0.13, the conventional value (arXiv:cond-mat/9604124), which we take at the phonons' root mean square energy", "program": "dft", "known_error": "In our tests on 39 superconductors it gave 0.3 to 5.5 times the measured transition temperature, and typically 1.3 times, on 20 its λ was typically 1.5 times the value inferred from experiment, and a few metals that hardly superconduct, or don't, got transitions of up to 12 K."}, "notes": ["The mesh of phonons stands for a supercell 15 Å wide. The electrons' smearing of 0.4 eV, with which the phonons were calculated, can hide a weak charge-density wave. For the sums over the Fermi surface, the phonons and their coupling were interpolated onto a much denser mesh.", "A transition temperature of zero means that none was found down to 0.1 K."], "values": {"electron_phonon_coupling_lambda": 0.25, "lambda_by_the_element_that_moves": {"Zr": 0.02, "Ni": 0.19, "B": 0.03}, "three_lowest_branches_share_of_lambda_percent": 6, "most_strongly_coupled_share_of_the_zone_that_gives_half_of_lambda_percent": 49, "superconducting_temperature_K": 0.0, "superconducting_temperature_at_other_mu_star_K": {"0.10": 0, "0.16": 0}, "superconducting_temperature_anisotropic_K": 0.0, "sommerfeld_coefficient_with_phonon_enhancement_mJ_per_K2_per_mol_of_formula_units": 60, "states_of_both_spins_at_fermi_level_per_eV_per_atom": 0.7, "plasma_energy_eV": 3.1, "root_mean_square_fermi_speed_1e6_m_per_s": 0.23, "coupling_weighted_logarithmic_mean_phonon_energy_meV": 25, "coupling_weighted_root_mean_square_phonon_energy_meV": 32, "lambda_times_mean_square_phonon_energy_meV2": 250, "phonon_energy_below_which_half_of_lambda_lies_meV": 23, "highest_phonon_energy_meV": 70}, "structure": {"cell": {"a": 10.497}, "sites": [["Zr", "8c", 0.25, 0.25, 0.25], ["Ni", "4a", 0, 0, 0], ["Ni", "32f", 0.386, 0.386, 0.386], ["Ni", "48h", 0, 0.1695, 0.1695], ["B", "24e", 0.2686, 0, 0]], "relaxed_in": "r²SCAN", "starting_structure": "a measured one from the Crystallography Open Database"}, "ground_state": {"method": "r²SCAN", "program": "dft", "energy_above_hull_meV_per_atom": 0, "magnetic_order": "none"}, "notes_on_the_results": {"notes": ["With an eighth of the points on the mesh for the Fermi surface, λ comes out within 1%. The full mesh's density of states is within 3% of the converged one. The phonons' own mesh wasn't refined."]}, "run_times": {"this_property": ["r²SCAN single point (29 atoms, 3×3×3 k-mesh): 9 s on 4 vCPUs (AMD EPYC).", "r²SCAN single point (29 atoms, 7×7×7 k-mesh): 15 s on 16 vCPUs (AMD EPYC).", "r²SCAN relaxation (29 atoms, 5×5×5 k-mesh, 2 steps): 8 s on 16 vCPUs (AMD EPYC).", "r²SCAN DFPT electron–phonon coupling with its ground state, Boltzmann resistivity and Eliashberg equations (29 atoms, 4×4×4 k-mesh, 2×2×2 q-mesh, 12×12×12 fine k- and q-mesh): 36 min on 60 vCPUs (Intel Xeon).", "Together these used 36 vCPU-hours."]}}